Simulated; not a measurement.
{"formula": "Ba2Zn3Ge5", "space_group": "Ibam", "property": "Bader charges", "method": {"name": "r²SCAN, with Bader's analysis of the density", "program": "our DFT code", "known_error": "In our tests on over 100 crystals, our DFT code's and VASP's mean charges of an element differed by 0.01 e in the median, and by about 0.3 e at most, in perchlorates, where our DFT code's match a calculation with all the electrons."}, "notes": ["Sites are numbered by element in the order of the structure's list, and are given only where an element's atoms differ by 0.05 e or more.", "A Bader charge is not an oxidation state: in a salt it's usually smaller, and in an alloy it also counts how the atoms share the space.", "Our own script averages the atoms' charges, and gives any maximum of the density on a bond between two like atoms of a non-metal or metalloid to those atoms.", "Electrons between the atoms, as in an electride, count as an atom's unless the density has a maximum there."], "values": {"mean_charges_e": {"Ba": 1.26, "Zn": 0.07, "Ge": -0.55}, "charges_of_unlike_sites_e": {"Ge1": -0.62, "Ge2": -0.41, "Ge3": -0.65}, "mean_basin_volumes_Å3": {"Ba": 25.7, "Zn": 17.2, "Ge": 23.7}}, "structure": {"cell": {"a": 10.386, "b": 13.092, "c": 6.519}, "sites": [["Ba", "8j", 0.2483, 0.3746, 0], ["Zn", "4a", 0, 0, 0.25], ["Zn", "8j", 0.12, 0.6262, 0], ["Ge", "4b", 0.5, 0, 0.25], ["Ge", "8g", 0, 0.2442, 0.25], ["Ge", "8j", 0.1302, 0.1181, 0]], "relaxed_in": "r²SCAN", "starting_structure": "a calculated one from the Alexandria database"}, "ground_state": {"method": "r²SCAN", "program": "our DFT code", "energy_above_hull_meV_per_atom": 50, "magnetic_order": "none"}, "notes_on_the_results": {"notes": ["The remaining notes are on the crystal's structure and ground state.", "By learned potentials' estimate, a mixture with Ba₄Zn₃Ge₂₀ (structure by analogy, space group Ama2), which is large and not calculated here, lies about 4 meV per atom below the lowest calculated mixture of competing phases. That is too little for an estimate to count, so the energy above the hull may be too low. The estimate rests on a structure that a learned potential relaxed, and DFT didn't."]}, "run_times": {"this_property": ["Our DFT code, r²SCAN single point with Bader charges (20 atoms, 256 k-points): 35 s on 16 vCPUs (Intel Xeon)."]}}